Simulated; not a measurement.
{"formula": "C20H14S2", "space_group": "P-1", "property": "Bader charges", "method": {"name": "r²SCAN+rVV10, with Bader's analysis of the density", "program": "our DFT code", "known_error": "In our tests on over 100 crystals, our DFT code's and VASP's mean charges of an element differed by 0.01 e in the median, and by about 0.3 e at most, in perchlorates, where our DFT code's match a calculation with all the electrons."}, "notes": ["Sites are numbered by element in the order of the structure's list, and are given only where an element's atoms differ by 0.05 e or more.", "A Bader charge is not an oxidation state: in a salt it's usually smaller, and in an alloy it also counts how the atoms share the space.", "Our own script averages the atoms' charges, and gives any maximum of the density on a bond between two like atoms of a non-metal or metalloid to those atoms.", "The remaining notes are on the crystal's structure and ground state.", "In a crystal of molecules, the gap in r²SCAN+rVV10 was typically 35 to 45% narrower than by G₀W₀ in our tests."], "structure": {"cell": {"a": 8.901, "b": 8.996, "c": 11.567, "alpha": 92.87, "beta": 110.2, "gamma": 117.27}, "sites": [["C", "2i", 0.0055, 0.0153, 0.2786], ["C", "2i", 0.0529, 0.2115, 0.612], ["C", "2i", 0.0643, 0.9138, 0.3451], ["C", "2i", 0.0995, 0.3849, 0.0871], ["C", "2i", 0.1093, 0.3588, 0.9716], ["C", "2i", 0.1697, 0.009, 0.746], ["C", "2i", 0.2269, 0.2346, 0.6355], ["C", "2i", 0.2345, 0.5394, 0.1793], ["C", "2i", 0.2421, 0.5806, 0.3055], ["C", "2i", 0.2536, 0.4857, 0.9483], ["C", "2i", 0.2875, 0.1339, 0.703], ["C", "2i", 0.3255, 0.1101, 0.1064], ["C", "2i", 0.3515, 0.9703, 0.1241], ["C", "2i", 0.378, 0.6666, 0.1558], ["C", "2i", 0.3885, 0.6394, 0.0402], ["C", "2i", 0.3909, 0.8575, 0.6752], ["C", "2i", 0.4143, 0.7172, 0.6937], ["C", "2i", 0.4428, 0.267, 0.1973], ["C", "2i", 0.4848, 0.1699, 0.7385], ["C", "2i", 0.4921, 0.9843, 0.234], ["H", "2i", -0.0091, 0.2891, 0.1095], ["H", "2i", 0.0097, 0.2926, 0.5607], ["H", "2i", 0.0059, 0.2399, 0.8987], ["H", "2i", 0.0971, 0.1152, 0.2468], ["H", "2i", 0.2007, 0.9325, 0.3637], ["H", "2i", 0.2131, 0.9278, 0.797], ["H", "2i", 0.2144, 0.0966, 0.0206], ["H", "2i", 0.2601, 0.4639, 0.8575], ["H", "2i", 0.2619, 0.8495, 0.052], ["H", "2i", 0.3155, 0.3304, 0.5995], ["H", "2i", 0.2804, 0.8442, 0.589], ["H", "2i", 0.3205, 0.5961, 0.6214], ["H", "2i", 0.4243, 0.3766, 0.1828], ["H", "2i", 0.5001, 0.7372, 0.0216], ["S", "2i", 0.0874, 0.4624, 0.3583], ["S", "2i", 0.4412, 0.7764, 0.3942]], "relaxed_in": "r²SCAN+rVV10", "starting_structure": "a measured one from the Crystallography Open Database"}, "values": {"mean_charges_e": {"C": -0.06, "H": 0.06, "S": 0.17}, "charges_of_unlike_sites_e": {"C1": -0.04, "C2": -0.03, "C3": -0.05, "C4": -0.03, "C5": -0.03, "C6": -0.04, "C7": -0.04, "C8": 0.0, "C9": -0.56, "C10": -0.03, "C11": -0.04, "C12": -0.05, "C13": -0.04, "C14": -0.04, "C15": -0.03, "C16": -0.04, "C17": -0.03, "C18": -0.04, "C19": -0.03, "C20": -0.04}, "mean_basin_volumes_Å3": {"C": 10.9, "H": 6.5, "S": 28.4}}, "ground_state": {"method": "r²SCAN+rVV10", "program": "our DFT code", "energy_above_hull_meV_per_atom": 172, "magnetic_order": "none"}, "notes_on_the_results": {"notes": ["The basins leave out 2% of the cell, where the density is under 0.001 electrons per bohr³."]}, "run_times": {"this_property": ["Our DFT code, r²SCAN+rVV10 single point with Bader charges (72 atoms, 60 k-points): 31 s on 16 vCPUs (AMD EPYC)."]}}